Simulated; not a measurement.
{"series": "Core levels after adsorption of the compounds MF6 on bare amorphous InGaZnO₄", "what_changes": "the central atom M", "about": "These values are gathered from the members' own records, and the series may have further members that aren't given here. A pair of members is compared in the methods that have both. The methods disagree on it if two put it in opposite orders, each by more than any stated margin, and it's otherwise too close to tell if one is within that margin. Signs are counted likewise. A percentage is null where the mean size is within the margin. Agreement between methods doesn't show that they're right.", "quantities": [{"quantity": "shift of the named atom's line from the free molecule's, in eV", "methods_and_checks": ["Plane-wave PAW DFT in VASP 6.6.1, as the difference of total energies with and without a core hole, corrected on a surface for the hole's periodic images. Each functional takes the same structure, which r²SCAN+rVV10 in our DFT code relaxed, mostly from a learned potential's proposal. Each element's binding energies are tied to one measured line, so the functionals' agreement on their size shows little, and it's their changes between members that test them. The runs have a frozen core, and on our test molecules r²SCAN's 2p shifts of Al, Si, P and S were on average 6 to 7% larger than all-electron PySCF's, by up to 0.6 eV, and some metals' were off by as large a share or more. A small shift whose initial- and final-state parts nearly cancel can be off by a larger one. A member with unlike atoms of an element gives the sort that its note names. Unless the quantity names an element, that atom can be of another element from one member to the next, as the one that binds comes first. Outside metals each face has its own zero, its vacuum level, so a change of binding energy between faces includes that of their potentials, and spectra wouldn't show it as it stands. Members can differ in their site and coverage, and their own records have the known errors."], "members": [{"member": "MoF6", "note": "3d5/2 of Mo in MoF6, bonded to 6 F, and to O of the surface; counted from free MoF6's Mo bonded to 6 F; its own record has a doubt; its sort is unchecked against measurements. Its energy was slow to settle, probably as electrons drifted into a level that the hole pulls down, so every functional's value may include some or all of that transfer.", "r²SCAN": -3.38, "HSE06": -3.25, "PBEsol": -3.16}, {"member": "WF6", "note": "4f7/2 of W in WF6, bonded to 6 F, and to O of the surface; counted from free WF6's W bonded to 6 F; its own record has a doubt; its sort is unchecked against measurements. Its energy was slow to settle, probably as electrons drifted into a level that the hole pulls down, so every functional's value may include some or all of that transfer. Its values, but for PBEsol's, are from a second start, which stops sooner, with less transfer of electrons, and where a transfer is real the first may be the better.", "r²SCAN": -2.46, "HSE06": -2.48, "PBEsol": -2.48}], "agreement": {"margin": 0.1, "all methods": {"on_each_member's_sign": {"agree": 2, "disagree": 0}, "on_each_pair's_order": {"agree": 1, "disagree": 0}}, "HSE06 against r²SCAN": {"on_each_member's_sign": {"agree": 2, "disagree": 0}, "on_each_pair's_order": {"agree": 1, "disagree": 0}, "mean_difference": 0.055, "mean_absolute_difference_as_percent_of_the_mean_size": 2.6, "mean_absolute_difference_in_changes_between_members_as_percent_of_their_mean_size": 16.3}, "PBEsol against r²SCAN": {"on_each_member's_sign": {"agree": 2, "disagree": 0}, "on_each_pair's_order": {"agree": 1, "disagree": 0}, "mean_difference": 0.1, "mean_absolute_difference_as_percent_of_the_mean_size": 4.1, "mean_absolute_difference_in_changes_between_members_as_percent_of_their_mean_size": 26.1}}}, {"quantity": "F 1s binding energy from the clean face's vacuum level, in eV", "methods_and_checks": ["Plane-wave PAW DFT in VASP 6.6.1, as the difference of total energies with and without a core hole, corrected on a surface for the hole's periodic images. Each functional takes the same structure, which r²SCAN+rVV10 in our DFT code relaxed, mostly from a learned potential's proposal. Each element's binding energies are tied to one measured line, so the functionals' agreement on their size shows little, and it's their changes between members that test them. The runs have a frozen core, and on our test molecules r²SCAN's 2p shifts of Al, Si, P and S were on average 6 to 7% larger than all-electron PySCF's, by up to 0.6 eV, and some metals' were off by as large a share or more. A small shift whose initial- and final-state parts nearly cancel can be off by a larger one. A member with unlike atoms of an element gives the sort that its note names. Unless the quantity names an element, that atom can be of another element from one member to the next, as the one that binds comes first. Outside metals each face has its own zero, its vacuum level, so a change of binding energy between faces includes that of their potentials, and spectra wouldn't show it as it stands. Members can differ in their site and coverage, and their own records have the known errors."], "members": [{"member": "MoF6", "note": "1s of F in MoF6, bonded to Mo, and to Ga of the surface; its own record has a doubt; its sort is unchecked against measurements", "r²SCAN": 691.33, "HSE06": 691.36, "PBEsol": 691.22}, {"member": "WF6", "note": "1s of F in WF6, bonded to W, and to Zn of the surface; its own record has a doubt; its sort is unchecked against measurements", "r²SCAN": 691.31, "HSE06": 691.33, "PBEsol": 691.17}], "agreement": {"margin": 0.1, "all methods": {"on_each_member's_sign": {"agree": 2, "disagree": 0}, "on_each_pair's_order": {"agree": 0, "disagree": 0, "too_close_to_tell": 1}}, "HSE06 against r²SCAN": {"on_each_member's_sign": {"agree": 2, "disagree": 0}, "on_each_pair's_order": {"agree": 0, "disagree": 0, "too_close_to_tell": 1}, "mean_difference": 0.025, "mean_absolute_difference_as_percent_of_the_mean_size": 0.0, "mean_absolute_difference_in_changes_between_members_as_percent_of_their_mean_size": null}, "PBEsol against r²SCAN": {"on_each_member's_sign": {"agree": 2, "disagree": 0}, "on_each_pair's_order": {"agree": 0, "disagree": 0, "too_close_to_tell": 1}, "mean_difference": -0.125, "mean_absolute_difference_as_percent_of_the_mean_size": 0.0, "mean_absolute_difference_in_changes_between_members_as_percent_of_their_mean_size": null}}}, {"quantity": "shift from the substrate's own line, of a surface atom that the species has changed, in eV", "methods_and_checks": ["Plane-wave PAW DFT in VASP 6.6.1, as the difference of total energies with and without a core hole, corrected on a surface for the hole's periodic images. Each functional takes the same structure, which r²SCAN+rVV10 in our DFT code relaxed, mostly from a learned potential's proposal. Each element's binding energies are tied to one measured line, so the functionals' agreement on their size shows little, and it's their changes between members that test them. The runs have a frozen core, and on our test molecules r²SCAN's 2p shifts of Al, Si, P and S were on average 6 to 7% larger than all-electron PySCF's, by up to 0.6 eV, and some metals' were off by as large a share or more. A small shift whose initial- and final-state parts nearly cancel can be off by a larger one. A member with unlike atoms of an element gives the sort that its note names. Unless the quantity names an element, that atom can be of another element from one member to the next, as the one that binds comes first. Outside metals each face has its own zero, its vacuum level, so a change of binding energy between faces includes that of their potentials, and spectra wouldn't show it as it stands. Members can differ in their site and coverage, and their own records have the known errors."], "members": [{"member": "MoF6", "note": "2p3/2 of surface Zn bonded to 3 O, and to F of the species; its own record has a doubt; its sort is unchecked against measurements", "r²SCAN": 0.43, "HSE06": 0.45, "PBEsol": 0.39}, {"member": "WF6", "note": "2p3/2 of surface Zn bonded to 3 O, and to F of the species; its own record has a doubt; its sort is unchecked against measurements", "r²SCAN": 0.47, "HSE06": 0.5, "PBEsol": 0.43}], "agreement": {"margin": 0.1, "all methods": {"on_each_member's_sign": {"agree": 2, "disagree": 0}, "on_each_pair's_order": {"agree": 0, "disagree": 0, "too_close_to_tell": 1}}, "HSE06 against r²SCAN": {"on_each_member's_sign": {"agree": 2, "disagree": 0}, "on_each_pair's_order": {"agree": 0, "disagree": 0, "too_close_to_tell": 1}, "mean_difference": 0.025, "mean_absolute_difference_as_percent_of_the_mean_size": 5.6, "mean_absolute_difference_in_changes_between_members_as_percent_of_their_mean_size": null}, "PBEsol against r²SCAN": {"on_each_member's_sign": {"agree": 2, "disagree": 0}, "on_each_pair's_order": {"agree": 0, "disagree": 0, "too_close_to_tell": 1}, "mean_difference": -0.04, "mean_absolute_difference_as_percent_of_the_mean_size": 8.9, "mean_absolute_difference_in_changes_between_members_as_percent_of_their_mean_size": null}}}]}